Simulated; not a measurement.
{"formula": "Mg16ZrAl12", "space_group": "R3m", "property": "Bader charges", "method": {"name": "r²SCAN, with Bader's analysis of the density", "program": "our DFT code", "known_error": "In our tests on over 100 crystals, our DFT code's and VASP's mean charges of an element differed by 0.01 e in the median, and by about 0.3 e at most, in perchlorates, where our DFT code's match a calculation with all the electrons."}, "notes": ["Sites are numbered by element in the order of the structure's list, and are given only where an element's atoms differ by 0.05 e or more.", "A Bader charge is not an oxidation state: in a salt it's usually smaller, and in an alloy it also counts how the atoms share the space.", "Our own script averages the atoms' charges, and gives any maximum of the density on a bond between two like atoms of a non-metal or metalloid to those atoms.", "Electrons between the atoms, as in an electride, count as an atom's unless the density has a maximum there."], "caution": "The crystal's structure or ground state is in some doubt; see the notes after the results.", "values": {"mean_charges_e": {"Mg": 1.37, "Zr": 0.61, "Al": -1.88}, "charges_of_unlike_sites_e": {"Mg1": 1.53, "Mg2": 1.44, "Mg3": 1.34, "Mg4": 1.38, "Mg5": 1.32, "Al1": -2.01, "Al2": -1.91, "Al3": -1.79}, "mean_basin_volumes_Å3": {"Mg": 8.2, "Zr": 21.8, "Al": 34.5}}, "structure": {"cell": {"a": 14.95, "c": 8.775}, "sites": [["Mg", "3a", 0, 0, 0], ["Mg", "9b", 0.1086, 0.8914, 0.4938], ["Mg", "9b", 0.1133, 0.8867, 0.8795], ["Mg", "9b", 0.199, 0.801, 0.1144], ["Mg", "18c", 0.0327, 0.3604, 0.359], ["Zr", "3a", 0, 0, 0.3676], ["Al", "9b", 0.2119, 0.7881, 0.595], ["Al", "9b", 0.2728, 0.7272, 0.35], ["Al", "18c", 0.0013, 0.1799, 0.1845]], "relaxed_in": "r²SCAN", "starting_structure": "a calculated one from the Materials Project"}, "ground_state": {"method": "r²SCAN", "program": "our DFT code", "energy_above_hull_meV_per_atom": 36, "magnetic_order": "none"}, "notes_on_the_results": {"notes": ["The remaining notes are on the crystal's structure and ground state.", "Learned potentials relaxed some other structures of this formula and put them higher, and DFT didn't calculate them, so one may still be lower."]}, "run_times": {"this_property": ["Our DFT code, r²SCAN single point with Bader charges (29 atoms, 6×6×6 k-mesh): 35 s on 16 vCPUs (AMD EPYC)."]}}